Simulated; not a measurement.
{"formula": "CuHg2AlTe4", "space_group": "Pmn2_1", "property": "point defect", "of": {"defect": "Cu on Hg's site"}, "method": {"name": "DD-RSH-CAM supercell at one k-point, with the atoms held where r²SCAN+rVV10 left them after a search in PBEsol, and corrected for its size", "program": "VASP 6.6.1, with our DFT code for the band gap and the permittivities, our DFT code for the step to the valence-band top, and pydefect 0.10.1 for the correction", "known_error": "This sort of defect wasn't checked systematically, but donors' levels deeper than 0.1 eV were 0.4 eV from measured ones on average, and anion vacancies' 0.2 eV. Any check of this hybrid's levels against measurement, here or in the notes, used r²SCAN's step from the supercell's highest filled level to the valence-band top. None was repeated with the hybrid's own step, which is used here. That step is calculated in our DFT code, and is taken to be the same in VASP. At its one k-point the perfect supercell has relaxed to a structure that differs by 0.06 Å (root mean square) from the crystal's own cell. The band edges are that cell's, and the supercell's may differ, so the levels' places in the gap are less sure."}, "notes": ["Those differ slightly, which adds to the error of any difference between the runs, and can by itself fail a check.", "Where Cu has a partly filled d or f shell, its levels are less sure, since its structures and spins come from semilocal functionals, and a hybrid too can misplace such a shell.", "Only the nearest neighbours are listed, so longer bonds may be left out.", "The remaining notes are on the crystal's structure and ground state.", "The ground state's two gaps alone don't show whether spin–orbit coupling has inverted the bands.", "r²SCAN+rVV10 puts Cu's and Ag's filled d levels too high, so such a compound's gap is typically 0.6 to 1.1 eV too narrow, and can close.", "With spin–orbit coupling a gap in r²SCAN+rVV10 is usually too narrow, unless the bands are inverted, so it needn't be nearer the real one than the gap without."], "caution": "Some of these results are doubtful; see the notes after them.", "structure": {"cell": {"a": 8.758, "b": 7.67, "c": 7.291}, "sites": [["Cu", "2a", 0, 0.1577, 0], ["Hg", "4b", 0.2475, 0.3282, 0.4918], ["Al", "2a", 0, 0.8324, 0.4999], ["Te", "2a", 0, 0.1446, 0.6475], ["Te", "2a", 0, 0.8524, 0.1398], ["Te", "4b", 0.244, 0.3191, 0.1053]], "relaxed_in": "r²SCAN+rVV10", "starting_structure": "a calculated one from the Alexandria database"}, "values": {"host_band_gap_eV": 1.32, "stable_charges": [0, -1], "transition_levels": [{"charges": "0/-1", "above_valence_band_eV": null, "below_conduction_band_eV": null}]}, "ground_state": {"method": "r²SCAN+rVV10", "program": "our DFT code", "energy_above_hull_meV_per_atom": 7, "magnetic_order": "none"}, "notes_on_the_results": {"notes": ["Charges from +1 to −3 were calculated, in a supercell of 48 atoms whose images lie 10.6 Å apart. There, at one mean-value k-point, away from Γ, VASP relaxed 15 defect structures with PBEsol, and then, with r²SCAN+rVV10, the best at each charge that the defect held. A relaxation stops, often at its first step in the second functional, once it is predicted to gain under 4 meV more in the first or 8 meV in the second, and that gain is counted. One that runs out of steps may have up to 50 meV left. The size correction (after Kumagai and Oba) uses a static permittivity of 13.6 to 15.5 by axis, from our DFT code's perturbation theory with r²SCAN. That functional gives this crystal a direct gap of only 0.54 eV, so the permittivity is a rough one, from a coarse k-mesh that avoids the points of high symmetry.", "VASP then ran DD-RSH-CAM on two of the defect's structures and on the perfect cell, with the atoms held. Those are the states that were stable in r²SCAN or might become so, with any other spin that lay lowest in PBEsol but that neither of the two could hold, and the hybrid hasn't tested any other charge. The valence-band top is the perfect cell's highest level, moved by DD-RSH-CAM's own step from its k-point to the true top, and the gap of 1.3 eV is DD-RSH-CAM's by our DFT code. These values leave out spin–orbit coupling, which narrows the ground state's gap by 0.19 eV. The step from the perfect cell's highest filled level to the valence-band top is 0.23 eV, by two DD-RSH-CAM runs in our DFT code on r²SCAN+rVV10's structures: the perfect supercell at its one k-point, and the crystal's own cell on a k-mesh. Having only one k-point shifts that level, usually downwards through the exact exchange, and counting the step from it cancels that error. DD-RSH-CAM's share of exact exchange falls from 100% at short range to 9% at long range, which is the inverse of the crystal's electronic permittivity, and is half way between at 0.4 Å. In our tests DD-RSH-CAM gives Cu₂O its measured gap, but makes those of CuCl, CuBr and CuI 0.5 to 0.8 eV too wide.", "A carrier is widely spread in the hybrid. In so small a cell its exchange with itself and the size correction then make its level too deep, so that isn't settled. In our tests such acceptors came out 0.15 to 0.35 eV deeper than measured.", "As the Fermi level rises through the gap, the defect's charge goes from 0 to −1. (0/−1) isn't settled, and came out 0.06 eV above the valence-band top and 1.26 eV below the conduction-band bottom. No positive state was found to be stable in the gap.", "Counting from the valence-band top, the study from r²SCAN+rVV10's energies, in HSE06's gap of 1.0 eV, has (0/−1) shallow, about 0.033 eV from the valence-band top by a hydrogen-like model.", "At a charge of −1, it has 4 Te at 2.59 Å, where Hg had 4 Te at 2.82 Å. At a charge of 0, with one unpaired electron, it has 4 Te at 2.57 to 2.60 Å, where Hg had 4 Te at 2.82 Å.", "At a charge of 0 a carrier has a wide orbital, which in so small a cell gains up to 0.15 eV too much by exchange with itself, so it may be bound that much less."]}, "run_times": {"this_property": ["Our DFT code, r²SCAN DFPT permittivity and Born charges with their ground state (16 atoms, 96 k-points, further k-points of its own for the field's response): 2.9 min on 16 vCPUs (AMD EPYC).", "Our DFT code, RPA@r²SCAN dielectric matrix at one q-point with its ground state (16 atoms, 2 k-points, 2,043 empty bands, 150 eV screening cutoff): 53 s on 16 vCPUs (AMD EPYC).", "Our DFT code, DD-RSH-CAM single point (16 atoms, 36 k-points): 4.4 min on 32 vCPUs (Intel Xeon).", "Our DFT code, DD-RSH-CAM's screened stand-in single point with band energies (16 atoms, 36 k-points, bands at 1 k-point): 3.9 min on 32 vCPUs (Intel Xeon).", "Our DFT code, r²SCAN single point, 2 runs (16 atoms): 10 s (24 k-points) and 51 s (96 k-points) on 4 vCPUs.", "Our DFT code, r²SCAN single point with band energies, 2 runs (16 atoms): 12 s (54 k-points, bands at 4 k-points) and 19 s (48 k-points, bands at 74 k-points) on 16 vCPUs (Intel Xeon).", "Our DFT code, r²SCAN single point with band energies (16 atoms, 48 k-points, bands at 4 k-points): 52 s on 4 vCPUs (Intel Xeon Platinum 8488C).", "Our DFT code, HSE06 single point with band energies (16 atoms, 36 k-points, bands at 1 k-point): 3.7 min on 32 vCPUs (Intel Xeon).", "Our DFT code, HSE06 single point (16 atoms, 36 k-points): 1.9 min on 32 vCPUs (Intel Xeon).", "Our DFT code, r²SCAN DFPT permittivity and Born charges with their ground state (16 atoms, 3×3×3 k-mesh): 8.8 min on 16 vCPUs (AMD EPYC).", "Our DFT code, r²SCAN DFPT Γ-point phonons with their ground state (16 atoms, 3×3×3 k-mesh): 1.7 h on 16 vCPUs (AMD EPYC).", "pydefect, finite-size charge corrections, 15 runs: 2 to 4 s each on 4 vCPUs, summing to 37 s.", "Our DFT code, DD-RSH-CAM single point of the perfect supercell for the step to the valence-band top (48 atoms, 1 k-point): 42 s on 16 vCPUs (Intel Xeon).", "Our DFT code, DD-RSH-CAM single point with band edges for the step to the valence-band top (16 atoms, 48 k-points): 85 s on 16 vCPUs (Intel Xeon).", "Its runs, timed or not, include those on the perfect crystal, and the semilocal search for the defect's structures."]}}